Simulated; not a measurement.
{"formula": "Nb2NiPd", "space_group": "P4/mmm", "property": "relaxed structure and formation energy", "method": {"name": "r²SCAN", "program": "dft", "known_error": "On alloys and other crystals with few anions or none in our tests, it missed measured formation enthalpies by 0.05 eV per atom and volumes by 1.5% on average. Its competing phases and elements may have used any of our builds. Put on one zero, their energies agreed within 0.13 meV per atom in nine of ten, but about one magnetic run in fifty ended in another state."}, "notes": ["A learned potential took the relaxation's first steps, and DFT finished it. No distortion of lower symmetry was looked for, except any that an order of spins or orbitals brings, so the crystal may be unstable against one.", "The hull is built from a list of measured and predicted phases of these elements, in the same method. Most of those were relaxed by a learned potential and then loosely by DFT, which in a few left the potential's cell as it was.", "In our tests the cohesive energies of 22 transition metals missed by 0.4 eV per atom on average, and a compound carries its elements' errors in proportion.", "The states at the Fermi level are averaged over about 0.1 eV.", "The formation energy is relative to bcc Nb, ferromagnetic fcc Ni and fcc Pd (ferromagnetic in r²SCAN, unlike the real metal; the moments lower that metal by about 10 meV per Pd atom).", "Our list of phases has no other structure of this formula, so none was compared."], "structure": {"cell": {"a": 2.769, "c": 7.861}, "sites": [["Nb", "2g", 0, 0, 0.2341], ["Ni", "1c", 0.5, 0.5, 0], ["Pd", "1d", 0.5, 0.5, 0.5]], "relaxed_in": "r²SCAN", "before_relaxation": {"source": "a calculated one from the Alexandria database", "space_group": "P4/mmm", "cell": {"a": 2.8, "c": 7.904}, "sites": [["Nb", "2g", 0, 0, 0.2348], ["Ni", "1c", 0.5, 0.5, 0], ["Pd", "1d", 0.5, 0.5, 0.5]]}}, "values": {"formation_energy_eV_per_atom": -0.221, "energy_above_hull_meV_per_atom": 62, "cohesive_energy_eV_per_atom": 5.63, "band_gap_eV": 0.0, "states_at_fermi_level_per_eV_per_atom": 0.91, "unenhanced_sommerfeld_coefficient_mJ_per_K2_per_mol_of_atoms": 2.14, "density_g_per_cm3": 9.67, "volume_Å3_per_atom": 15.07, "magnetic_order": "none", "dimensions_of_bonding": 3, "is_polar": false, "nearest_neighbours_Å": {"Nb–Ni": 2.69, "Pd–Pd": 2.77}, "neighbours": {"Nb": "4 Ni at 2.69 Å, 4 Nb at 2.77 Å and 4 Pd at 2.86 Å [cuboctahedron]", "Ni": "8 Nb at 2.69 Å and 4 Ni at 2.77 Å [cuboctahedron]", "Pd": "4 Pd at 2.77 Å and 8 Nb at 2.86 Å [cuboctahedron]"}, "shortest_distances_of_other_pairs_Å": {"Ni–Pd": 3.93}, "lowest_mixture_of_other_formulas": [{"formula": "NbPd2", "space_group": "Immm", "share_of_atoms": 0.375, "formation_energy_eV_per_atom": -0.436, "structure_is_from": "the Materials Project"}, {"formula": "Nb7Ni6", "space_group": "R-3m", "share_of_atoms": 0.325, "formation_energy_eV_per_atom": -0.21, "structure_is_from": "the Materials Project"}, {"formula": "Nb2Ni", "space_group": "I4/mcm", "share_of_atoms": 0.3, "formation_energy_eV_per_atom": -0.169, "structure_is_by_analogy": true}], "energy_above_that_mixture_meV_per_atom": 62}, "notes_on_the_results": {"notes": ["No lower state came from starting with parallel or opposed spins."]}, "run_times": {"relaxation_and_ground_state": ["The learned potential PET-OMat, first guess at the structure, which DFT may not use (4 atoms): 9 s on 4 vCPUs (AMD EPYC).", "r²SCAN single point, 18 runs: from 5 s (4 atoms, 648 k-points, light settings) to 27 s (8 atoms, 400 k-points, spin-polarised, light settings) on 4 vCPUs (AMD EPYC), summing to 3.0 min.", "r²SCAN relaxation (4 atoms, 588 k-points, 6 steps): 13 s on 4 vCPUs (AMD EPYC).", "r²SCAN relaxation (4 atoms, 3,468 k-points, 6 steps): 13 s on 16 vCPUs (AMD EPYC).", "r²SCAN single point with band energies (4 atoms, 726 k-points, bands at 328 k-points): 8 s on 4 vCPUs (AMD EPYC).", "Together these used 18 vCPU-minutes."]}}